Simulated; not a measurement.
{"formula": "CuMnTiS4", "space_group": "Imma", "property": "electric field gradients and quadrupole couplings", "method": {"name": "r²SCAN", "program": "dft", "known_error": "In our tests on 74 crystals, none a known magnet or with a U, 83 quadrupole couplings lay typically 10% from the measured ones, but small ones can be far off, and in four salts with nearly degenerate d orbitals Fe's Mössbauer splittings were mostly 1.6 to 3 times too large."}, "notes": ["The gradients are for atoms at rest. Vzz is the tensor's principal value of largest size. A coupling is the size of eQVzz/h, for the isotope's tabulated quadrupole moment Q (Stone, IAEA, INDC(NDS)-0833, 2021). A site's number counts its element's sites in the structure's order.", "The gradients are those of the magnetic state, whose order, uneven filling of the orbitals or slight distortion can give a site a gradient or an asymmetry that the structure's symmetry forbids. Where it makes a site's atoms differ, the largest is given. An NQR line leaves out the hyperfine field of that order, which would split it.", "The remaining notes are on the crystal's structure and ground state.", "Without a U, r²SCAN can turn an insulating sulfide or selenide with moments into a metal, as r²SCAN did GaV₄S₈ in our tests, though most such metals had no gap in HSE06 either.", "r²SCAN can give a metal moments that are too large, or that the real one lacks, and can choose the wrong order."], "caution": "Some of these results are doubtful; see the notes after them.", "structure": {"cell": {"a": 7.018, "b": 7.142, "c": 9.919}, "sites": [["Cu", "4e", 0, 0.25, 0.6255], ["Mn", "4a", 0, 0, 0], ["Ti", "4c", 0.25, 0.25, 0.25], ["S", "8h", 0, 0.0115, 0.245], ["S", "8i", 0.2388, 0.25, 0.0064]], "relaxed_in": "r²SCAN", "starting_structure": "a calculated one, made by putting other elements into a structure from the Materials Project or the Crystallography Open Database and relaxing it with the learned potential PET-OMat"}, "values": {"sites": {"Cu": {"Vzz_1e21_V_per_m2": -1.35, "asymmetry": 0.75, "Vzz_axis": "along a", "isotope": "63Cu", "quadrupole_coupling_size_MHz": 7.19, "highest_NQR_line_MHz": 3.91}, "Mn": {"Vzz_1e21_V_per_m2": 1.56, "asymmetry": 0.14, "isotope": "55Mn", "quadrupole_coupling_size_MHz": 12.5, "highest_NQR_line_MHz": 3.73}, "Ti": {"Vzz_1e21_V_per_m2": -1.67, "asymmetry": 0.97, "isotope": "49Ti", "quadrupole_coupling_size_MHz": 9.97, "highest_NQR_line_MHz": 1.92}, "S1": {"Vzz_1e21_V_per_m2": 3.66, "asymmetry": 0.63, "isotope": "33S", "quadrupole_coupling_size_MHz": 6.15, "highest_NQR_line_MHz": 3.27}, "S2": {"Vzz_1e21_V_per_m2": -4.43, "asymmetry": 0.2, "isotope": "33S", "quadrupole_coupling_size_MHz": 7.44, "highest_NQR_line_MHz": 3.74}}}, "ground_state": {"method": "r²SCAN", "program": "dft", "energy_above_hull_meV_per_atom": 3, "magnetic_order": "ferromagnetic"}, "notes_on_the_results": {"notes": ["By Löwdin's projections, Cu's d orbitals hold 9.69 electrons, and dxy + dx²−y² − (dxz + dyz)/2 − dz² is −0.02, with z along the axis of Vzz. These counts move charge from anions to cations, so they compare only between sites with like neighbours, and to about 0.03 electron. A positive imbalance makes Vzz more positive, but uneven p orbitals, which aren't counted, often outweigh it.", "At Mn, Ti, S1 and S2, a coarser mesh of k-points may change the gradient by up to a quarter, or by 0.04 × 10²¹ V/m² where it is small.", "Where the asymmetry is near 1, Vzz's sign and axis say little."]}, "run_times": {"this_property": ["r²SCAN single point with electric field gradients, 2 runs (14 atoms, spin-polarised): 43 s (7×7×7 k-mesh) and 58 s (9×9×9 k-mesh) on 16 vCPUs (AMD EPYC).", "r²SCAN single point (14 atoms, 7×7×7 k-mesh, spin-polarised): 40 s on 16 vCPUs (AMD EPYC).", "Together these used 38 vCPU-minutes."]}}